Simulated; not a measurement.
{"material": "amorphous SiO₂/largely crystalline HfO₂ with an oxide layer of 75% Lu and 25% Sr", "family": "dipole layers between amorphous silica and largely crystalline hafnia", "design": {"dopant": "Lu", "codopant": "Sr", "share": 25}, "added_cations_1e14_per_cm2": {"Lu": 5.44, "Sr": 1.81}, "method": "Learned potentials made this structure. NEP89 quenched the two films, and PET-MAD relaxed them, and then, with every mass set to 25 u, melted the middle of the stack at 5000 K, held it at 3200 K for 4.5 ps, cooled it to 1400 K in 9 ps and then to 100 K, and relaxed it. r²SCAN at 500 eV (PAW, Γ point, dipole correction) then relaxed it for up to 12 steps, towards 0.12 eV/Å. Atoms tagged 0 stayed where the potentials put them, and those tagged 2 moved as one body. The undoped stacks' and crystalline oxides' values were calculated beforehand in the DFT code, with the same PAW files. A threshold shift is the vacuum step of a blank, which is the same stack with a layer of HfO₂, less this stack's.", "check_against_measurements": "This method missed its check: for six elements, differences between mean shifts were 0.32 V off, where 0.25 was allowed and predicting no change gives 0.44. That supports a large change's direction, and not its size. The other quantities are unchecked. No measured shift was compared for Lu. Measured with Sr alone, in other stacks: the most negative of five caps of unknown dose (Kirsch et al., Applied Physics Letters, 2008), whose shifts were 0.25 to 0.6 V in size (Sivasubramani et al., VLSI Symposium 2007).", "limits": "There is no silicon channel, gate metal or fixed charge, and the layer was put at the interface by hand. The potentials have no explicit long-range electrostatics. PET-MAD's energies favour large dipoles more than r²SCAN's do, so it probably exaggerates differences between layers. The slab's free faces can set its gap. The melt's height is fixed by an assumed volume for each oxide, which the added thickness mostly repeats.", "note": "This is one small glass. Its step scatters from glass to glass by 0.6 to 1.2 V, depending on the layer, so only the mean of many is a prediction. A state's shares are as the DFT code divides it among the atoms, and another division would give other shares.", "zero_of_the_shifts": "The blank only adds HfO₂ to HfO₂, which should shift nothing, yet its vacuum step lies 0.26 ± 0.05 V from that of the stack with no layer, for an unknown cause. So the zero of these shifts is unsure by about that much, and those from the blank were mostly more negative than the measured ones.", "threshold_shift_of_all_cells_V": {"mean": -0.418, "standard_error": 0.079, "cells": 126, "mean_from_the_stack_with_no_layer": -0.154}, "r2SCAN": {"vacuum_step_hafnia_less_silica_eV": 0.026, "slab_gap_eV": 3.917, "highest_filled_state_shares": {"O": 0.94, "Si": 0.0, "Hf": 0.06, "Lu": 0.0, "Sr": 0.0}, "lowest_empty_state_shares": {"O": 0.64, "Si": 0.23, "Hf": 0.06, "Lu": 0.07, "Sr": 0.01}, "threshold_shift_V": -1.687, "largest_force_left_eV_per_angstrom": 0.101, "dopants": {"Lu": {"effective_coordination_number": 5.22, "oxygen_bond_angstrom": 2.217, "share_of_its_oxygens_on_Si": 0.41, "share_of_its_oxygens_on_Hf": 0.64}, "Sr": {"effective_coordination_number": 6.36, "oxygen_bond_angstrom": 2.623, "share_of_its_oxygens_on_Si": 0.13, "share_of_its_oxygens_on_Hf": 0.93}}, "Si_O_Si_bridges": 43, "oxygens_on_one_Si": 10, "O_O_bonds": 0}, "structure_from_the_learned_potentials": {"cell_angstrom": [10.5, 10.5, 29.0], "elements": "O O O O O O Si O O O O Si O Si O O O O O O Si Si O O O Si O O Si Si O O Si O O O Si Si O O O Si O Si O Si O O O O O Si Si Si O O Si Si O Si O Si O Si O O O Si O O O Si O Hf Hf O O Hf O Hf Hf O O Hf O O Hf O O O O O Hf Hf Hf O O O O O O Hf O Hf O O O Hf O Hf O Hf Hf Hf O O Hf O O O O O O Hf O O O O O O O O Hf O O O Hf Hf O O Hf Hf O O O Lu O Lu Sr O Lu O Sr O Lu O O O O Lu Lu O O", "tags": "0111001010010010101010111001010000101100101101000110011100100100110111011222112211222222211111112221222212221112211111212111122211211221212221111111111111111111111", "positions_angstrom": [[5.513, 0.102, 5.597], [9.703, 0.869, 10.063], [3.497, 4.029, 13.079], [6.016, 7.05, 10.541], [1.048, 9.253, 6.36], [4.401, 6.578, 8.485], [4.332, 3.309, 9.664], [0.268, 1.223, 5.556], [5.94, 1.087, 12.654], [9.171, 1.807, 7.542], [7.974, 6.078, 5.428], [2.948, 1.255, 11.332], [6.774, 4.021, 6.406], [9.333, 6.546, 8.169], [8.042, 10.246, 11.959], [2.059, 8.61, 8.674], [9.724, 8.9, 10.544], [5.366, 3.629, 8.487], [9.665, 6.5, 9.765], [2.837, 3.448, 9.047], [5.085, 7.698, 9.389], [8.251, 4.642, 6.206], [4.616, 4.482, 10.748], [10.112, 6.869, 12.405], [6.373, 6.458, 13.062], [6.03, 10.327, 8.611], [4.247, 4.987, 6.443], [6.257, 0.043, 10.179], [10.263, 1.562, 8.694], [2.429, 8.841, 10.2], [8.074, 7.434, 7.614], [4.642, 2.486, 6.188], [9.298, 1.867, 5.922], [9.106, 3.44, 5.484], [0.018, 10.483, 12.568], [2.879, 0.58, 6.096], [6.43, 10.347, 11.817], [3.51, 4.988, 11.808], [4.71, 0.629, 8.07], [7.489, 8.835, 5.501], [3.186, 1.267, 12.902], [4.408, 0.924, 6.48], [1.478, 7.807, 11.063], [0.278, 10.2, 14.189], [7.22, 0.104, 7.557], [6.54, 6.184, 14.646], [5.75, 8.758, 8.374], [9.016, 5.047, 7.595], [2.831, 7.26, 6.54], [1.983, 4.873, 11.032], [1.691, 2.354, 11.253], [1.318, 0.357, 6.476], [1.547, 7.996, 7.266], [1.59, 3.523, 10.083], [10.178, 6.875, 15.978], [6.364, 7.538, 15.502], [7.268, 7.373, 6.181], [4.265, 6.544, 6.863], [5.693, 8.925, 12.338], [5.257, 3.793, 6.875], [1.049, 0.831, 8.013], [5.474, 7.329, 12.058], [5.643, 7.14, 6.221], [7.098, 10.354, 5.945], [4.194, 1.895, 10.481], [2.372, 10.366, 10.721], [0.276, 7.023, 7.549], [9.496, 10.31, 11.298], [5.49, 5.018, 15.187], [0.274, 3.088, 9.247], [8.124, 0.929, 5.284], [10.286, 7.446, 10.942], [5.378, 3.169, 17.155], [0.46, 1.783, 23.286], [0.46, 7.038, 23.284], [5.712, 2.936, 23.707], [2.945, 2.936, 15.321], [4.438, 3.275, 18.981], [9.214, 8.187, 23.709], [9.211, 9.623, 22.18], [0.228, 0.315, 19.28], [0.178, 9.049, 17.989], [2.205, 8.185, 23.71], [7.46, 7.039, 23.289], [7.459, 0.534, 21.699], [3.959, 0.533, 21.697], [2.21, 4.372, 22.187], [5.71, 8.187, 23.716], [9.21, 5.745, 23.657], [5.652, 4.613, 19.996], [8.974, 4.403, 20.075], [9.292, 9.598, 20.047], [2.932, 4.832, 16.011], [10.069, 4.883, 15.518], [6.006, 1.156, 17.016], [9.104, 7.029, 19.299], [7.463, 3.26, 21.892], [3.96, 5.785, 21.702], [0.463, 5.776, 21.704], [5.99, 9.792, 20.12], [0.462, 3.25, 21.895], [3.959, 7.036, 23.288], [5.707, 0.496, 23.654], [2.209, 9.62, 22.179], [4.649, 0.922, 15.547], [0.46, 8.5, 21.886], [2.213, 5.743, 23.658], [5.712, 4.376, 22.183], [10.083, 2.899, 14.724], [1.287, 7.947, 16.633], [3.736, 4.934, 17.812], [5.71, 9.624, 22.185], [9.214, 4.374, 22.186], [7.665, 5.687, 19.636], [1.14, 4.531, 16.745], [9.006, 3.72, 16.95], [6.999, 4.172, 16.484], [6.146, 1.87, 19.086], [2.208, 2.932, 23.715], [2.625, 4.212, 19.952], [3.96, 3.258, 21.898], [7.981, 0.433, 17.561], [1.571, 6.813, 18.281], [3.344, 6.189, 19.594], [7.076, 5.689, 17.738], [9.209, 0.493, 23.653], [3.961, 8.507, 21.9], [0.459, 0.526, 21.701], [2.782, 9.359, 16.837], [0.467, 1.378, 17.495], [7.459, 5.786, 21.705], [9.34, 1.683, 19.676], [9.292, 1.659, 16.174], [9.21, 2.935, 23.712], [5.708, 5.745, 23.657], [3.576, 1.457, 18.398], [7.46, 1.79, 23.282], [0.435, 7.808, 19.726], [7.459, 8.507, 21.898], [2.209, 0.491, 23.651], [3.959, 1.786, 23.283], [7.584, 0.639, 19.651], [2.142, 7.26, 20.624], [2.823, 6.856, 15.563], [1.89, 9.779, 19.951], [4.788, 2.233, 13.927], [5.485, 9.776, 17.486], [4.582, 8.095, 16.628], [8.311, 8.295, 17.06], [1.16, 5.024, 14.162], [1.538, 2.799, 13.689], [0.989, 8.745, 14.454], [0.353, 3.701, 18.904], [7.951, 5.363, 14.977], [2.632, 0.993, 16.441], [1.302, 0.84, 14.704], [3.977, 8.44, 10.319], [7.284, 2.168, 15.703], [4.356, 7.657, 18.68], [4.081, 9.854, 19.246], [1.474, 6.975, 13.365], [3.896, 6.573, 12.238], [9.455, 10.388, 15.126]]}, "structure_after_r2SCAN": {"cell_angstrom": [10.5, 10.5, 29.0], "elements": "O O O O O O Si O O O O Si O Si O O O O O O Si Si O O O Si O O Si Si O O Si O O O Si Si O O O Si O Si O Si O O O O O Si Si Si O O Si Si O Si O Si O Si O O O Si O O O Si O Hf Hf O O Hf O Hf Hf O O Hf O O Hf O O O O O Hf Hf Hf O O O O O O Hf O Hf O O O Hf O Hf O Hf Hf Hf O O Hf O O O O O O Hf O O O O O O O O Hf O O O Hf Hf O O Hf Hf O O O Lu O Lu Sr O Lu O Sr O Lu O O O O Lu Lu O O", "tags": "0111001010010010101010111001010000101100101101000110011100100100110111011222112211222222211111112221222212221112211111212111122211211221212221111111111111111111111", "positions_angstrom": [[5.513, 0.102, 5.597], [9.683, 0.84, 10.025], [3.443, 4.026, 13.051], [6.043, 7.049, 10.492], [1.048, 9.253, 6.36], [4.401, 6.578, 8.485], [4.333, 3.298, 9.661], [0.268, 1.223, 5.556], [5.908, 1.066, 12.64], [9.171, 1.807, 7.542], [7.974, 6.078, 5.428], [2.965, 1.239, 11.312], [6.774, 4.021, 6.406], [9.333, 6.546, 8.169], [8.036, 10.239, 11.945], [2.059, 8.61, 8.674], [9.676, 8.852, 10.508], [5.366, 3.629, 8.487], [9.667, 6.465, 9.751], [2.837, 3.448, 9.047], [5.08, 7.704, 9.385], [8.251, 4.642, 6.206], [4.625, 4.466, 10.742], [10.08, 6.802, 12.376], [6.443, 6.352, 12.927], [6.03, 10.327, 8.611], [4.247, 4.987, 6.443], [6.256, 0.034, 10.174], [10.263, 1.562, 8.694], [2.42, 8.824, 10.208], [8.074, 7.434, 7.614], [4.642, 2.486, 6.188], [9.298, 1.867, 5.922], [9.106, 3.44, 5.484], [0.027, 10.438, 12.476], [2.879, 0.58, 6.096], [6.422, 10.33, 11.818], [3.515, 4.982, 11.789], [4.71, 0.629, 8.07], [7.489, 8.835, 5.501], [3.195, 1.264, 12.874], [4.408, 0.924, 6.48], [1.451, 7.796, 11.051], [0.241, 10.112, 14.087], [7.22, 0.104, 7.557], [6.535, 5.969, 14.494], [5.75, 8.758, 8.374], [9.016, 5.047, 7.595], [2.831, 7.26, 6.54], [1.986, 4.879, 11.0], [1.696, 2.333, 11.21], [1.318, 0.357, 6.476], [1.547, 7.996, 7.266], [1.586, 3.525, 10.073], [10.192, 6.748, 15.735], [6.256, 7.287, 15.378], [7.268, 7.373, 6.181], [4.265, 6.544, 6.863], [5.72, 8.883, 12.315], [5.257, 3.793, 6.875], [1.049, 0.831, 8.013], [5.511, 7.288, 12.018], [5.643, 7.14, 6.221], [7.098, 10.354, 5.945], [4.201, 1.877, 10.45], [2.378, 10.357, 10.698], [0.276, 7.023, 7.549], [9.47, 10.272, 11.249], [5.548, 4.699, 14.904], [0.268, 3.085, 9.24], [8.124, 0.929, 5.284], [10.27, 7.416, 10.937], [5.344, 2.989, 17.039], [0.371, 1.533, 23.125], [0.372, 6.788, 23.123], [5.624, 2.686, 23.547], [2.868, 2.833, 15.261], [4.35, 3.084, 18.837], [9.126, 7.938, 23.548], [9.123, 9.373, 22.019], [0.135, 0.105, 19.149], [0.059, 8.897, 17.801], [2.117, 7.936, 23.549], [7.371, 6.79, 23.128], [7.371, 0.284, 21.539], [3.871, 0.284, 21.537], [2.122, 4.122, 22.026], [5.622, 7.937, 23.556], [9.122, 5.496, 23.497], [5.563, 4.399, 19.841], [8.848, 4.172, 19.906], [9.214, 9.357, 19.885], [2.736, 4.711, 15.923], [9.987, 4.718, 15.422], [5.964, 0.968, 16.866], [9.071, 6.795, 19.111], [7.375, 3.01, 21.732], [3.872, 5.535, 21.541], [0.375, 5.527, 21.544], [5.915, 9.538, 19.964], [0.373, 3.001, 21.734], [3.871, 6.786, 23.128], [5.619, 0.246, 23.493], [2.121, 9.371, 22.018], [4.569, 0.818, 15.444], [0.372, 8.251, 21.725], [2.125, 5.494, 23.498], [5.623, 4.126, 22.022], [10.01, 2.769, 14.597], [1.219, 7.864, 16.508], [3.678, 4.767, 17.653], [5.621, 9.374, 22.024], [9.126, 4.124, 22.026], [7.597, 5.505, 19.492], [0.999, 4.39, 16.717], [8.929, 3.526, 16.836], [6.946, 3.988, 16.362], [6.029, 1.606, 18.946], [2.12, 2.683, 23.555], [2.548, 4.001, 19.783], [3.872, 3.009, 21.737], [7.934, 0.264, 17.396], [1.54, 6.695, 18.097], [3.294, 5.986, 19.459], [6.982, 5.516, 17.594], [9.121, 0.243, 23.492], [3.873, 8.258, 21.739], [0.371, 0.277, 21.54], [2.75, 9.228, 16.747], [0.39, 1.215, 17.376], [7.371, 5.536, 21.544], [9.234, 1.444, 19.561], [9.229, 1.503, 16.047], [9.122, 2.685, 23.552], [5.62, 5.495, 23.496], [3.454, 1.283, 18.297], [7.372, 1.54, 23.121], [0.383, 7.607, 19.572], [7.371, 8.258, 21.737], [2.12, 0.241, 23.49], [3.871, 1.536, 23.122], [7.486, 0.394, 19.504], [2.044, 6.993, 20.485], [2.764, 6.734, 15.411], [1.788, 9.514, 19.793], [4.806, 2.27, 13.96], [5.458, 9.58, 17.322], [4.509, 7.897, 16.53], [8.237, 8.12, 16.883], [1.115, 4.862, 14.127], [1.482, 2.693, 13.601], [0.986, 8.688, 14.35], [0.258, 3.464, 18.825], [7.962, 5.23, 14.879], [2.569, 0.856, 16.344], [1.24, 0.754, 14.624], [3.967, 8.421, 10.318], [7.215, 2.003, 15.542], [4.278, 7.484, 18.574], [3.998, 9.69, 19.112], [1.426, 6.848, 13.39], [3.937, 6.554, 12.205], [9.387, 10.249, 14.97]]}, "run_times": ["melt and quench of 2 cells with the learned potential PET-MAD, 64 runs (163 atoms): 2,035 to 5,457 s each on 4 vCPUs (AMD EPYC, Intel Xeon).", "r²SCAN relaxation, 127 runs (163 atoms): 138 to 1,285 s each on 16 vCPUs (AMD EPYC, Intel Xeon).", "HSE06 single point, 4 runs (163 atoms): 678 to 1,212 s each on 16 vCPUs (Intel Xeon)."]}